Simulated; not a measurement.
{"formula": "C8H8ClNO2", "space_group": "P2_1", "property": "effective masses", "method": {"name": "r²SCAN+rVV10 without spin–orbit coupling or phonons, as the bare bands' conductivity masses, averaged over each edge's carriers at 300 K", "program": "The DFT code and BoltzTraP2 26.3.1"}, "notes": ["A carrier's mass is the harmonic mean over directions.", "The distance to the next band is the least at one k-point, among the states within 0.1 eV of the edge.", "A density-of-states mass gives the effective density of states at 300 K, and can lie under the conductivity mass where a band isn't parabolic.", "Values are capped at 50 mₑ. A heavier mass is only rough, and the interpolation's noise can make it far too light.", "Coordinates of k are in the reciprocal axes of the conventional cell.", "The remaining notes are on the crystal's structure and ground state.", "In a crystal of molecules, the gap in r²SCAN+rVV10 was typically 35 to 45% narrower than by G₀W₀ in our tests."], "values": {"electron_mass_mₑ": 5.5, "electron_masses_by_direction_mₑ": {"along a": 2.2, "along b": 11, "normal to the ab plane": "over 50"}, "electron_density_of_states_mass_mₑ": 8.2, "effective_density_of_conduction_states_at_300_K_per_cm3": 5.9e+20, "conduction_bottom_at": "near k = (0, 0.33, 0)", "distance_to_the_next_conduction_band_eV": 0.0, "hole_mass_mₑ": 17, "hole_masses_by_direction_mₑ": {"at 19° from a": 11, "at 19° from the normal to the ab plane": 21, "along b": 22}, "hole_density_of_states_mass_mₑ": 14, "effective_density_of_valence_states_at_300_K_per_cm3": 1.4e+21, "valence_top_at": "near k = (0.37, 0, −0.11)", "distance_to_the_next_valence_band_eV": 0.0}, "structure": {"cell": {"a": 3.75, "b": 9.001, "c": 11.632, "beta": 96.7}, "sites": [["C", "2a", 0.006, 0, 0.2068], ["C", "2a", 0.0466, 0.9204, 0.3105], ["C", "2a", 0.1046, 0.9363, 0.1078], ["C", "2a", 0.1748, 0.7772, 0.3135], ["C", "2a", 0.2483, 0.7917, 0.1078], ["C", "2a", 0.2761, 0.7103, 0.2131], ["C", "2a", 0.4131, 0.5582, 0.2184], ["C", "2a", 0.4842, 0.8413, 0.6696], ["H", "2a", 0.0658, 0.997, 0.027], ["H", "2a", 0.1061, 0.611, 0.7964], ["H", "2a", 0.2014, 0.7151, 0.3936], ["H", "2a", 0.1946, 0.8404, 0.6711], ["H", "2a", 0.383, 0.8105, 0.945], ["H", "2a", 0.3868, 0.2722, 0.2605], ["H", "2a", 0.4908, 0.6424, 0.0128], ["H", "2a", 0.4487, 0.3022, 0.4136], ["O", "2a", 0.3827, 0.4908, 0.3195], ["O", "2a", 0.4567, -0.0054, 0.8603], ["N", "2a", 0.3398, 0.7354, 0.0067], ["Cl", "2a", 0.0705, 0.5027, 0.5639]], "relaxed_in": "r²SCAN+rVV10", "starting_structure": "a measured one from the Crystallography Open Database"}, "ground_state": {"method": "r²SCAN+rVV10", "program": "dft", "energy_above_hull_meV_per_atom": 255, "magnetic_order": "none"}, "notes_on_the_results": {"notes": ["Electrons, whose edge lies at a point near k = (0, 0.33, 0): 2.20 mₑ along a, 10.9 along b and 220 normal to the ab plane, with a harmonic mean of 5.45. Their density-of-states mass, with all bands and valleys, is 8.22 mₑ. At the edge's own wavevector, the next band lies 0.04 eV higher. Among the states within 0.1 eV of the edge, that vertical distance falls to zero.", "The remaining notes are on the crystal's structure and ground state.", "Its volume ends 9% smaller than in the measured structure from which it began. The calculation leaves out thermal and zero-point expansion."], "on_the_method": {"known_error": "We have no test on crystals of molecules or on bands as narrow as its electrons' and holes', whose masses depend strongly on the functional, and whose real carriers often hop as small polarons."}}, "run_times": {"this_property": ["r²SCAN+rVV10 single point with band energies, 6 runs (40 atoms, 24 k-points): from 8 s (bands at 2 k-points) to 70 s (bands at 320 k-points) on 16 vCPUs, summing to 3.6 min.", "BoltzTraP2, band interpolation and Boltzmann transport (40 atoms, 4 bands, 290 irreducible k-points): 5 s on 4 vCPUs (AMD EPYC).", "Together these used 58 vCPU-minutes."]}}